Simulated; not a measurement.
{"formula": "RbPbMn2Br8", "space_group": "P-3", "property": "magnetic ordering temperature, exchange couplings and magnons", "method": {"name": "r²SCAN linear response, with a classical Monte Carlo", "program": "The DFT code and UppASD 6.0.2"}, "notes": ["The spins are turned slightly, with all the electrons free to relax, and the energy is mapped on E = −Σ J e·e over pairs of unit vectors, so a positive J favours parallel spins.", "The response leaves out the U with which the crystal was relaxed.", "The Curie–Weiss temperature is much rougher than an ordering temperature, and can have the wrong sign where couplings compete.", "A coupling's neighbours are the number of such pairs that an atom of its first site has, on average.", "The values leave out spin–orbit coupling.", "The remaining notes are on the crystal's structure and ground state.", "r²SCAN+U+rVV10 can choose the wrong magnetic order, or give one to a crystal that really has none."], "caution": "Some of these results are doubtful; see the notes after them.", "structure": {"cell": {"a": 6.839, "c": 9.766}, "sites": [["Rb", "1a", 0, 0, 0], ["Pb", "1b", 0, 0, 0.5], ["Mn", "2d", "1/3", "2/3", 0.2451], ["Br", "2d", "1/3", "2/3", -0.0043], ["Br", "6g", 0.0241, 0.3457, 0.6818]], "relaxed_in": "r²SCAN+U+rVV10 (U = 1.7 eV on Mn)", "starting_structure": "a calculated one from the Alexandria database"}, "values": {"curie_temperature_K": 190, "mean_field_temperature_K": 224, "curie_weiss_temperature_K": 224, "model_keeps_the_order": true, "magnon_bandwidth_meV": 34, "spin_wave_stiffness_meV_Å2": 247, "exchange_stiffness_pJ_per_m": 2.3, "mean_spins_with_what_they_induce_μB": {"Mn": 4.5}, "chief_couplings": [{"pair": "Mn–Mn", "distance_Å": 6.21, "neighbours": 3, "J_meV": 3.48}, {"pair": "Mn–Mn", "distance_Å": 6.35, "neighbours": 3, "J_meV": 4.88}, {"pair": "Mn–Mn", "distance_Å": 6.84, "neighbours": 6, "J_meV": 2.5}, {"pair": "Mn–Mn", "distance_Å": 9.24, "neighbours": 3, "J_meV": 0.4}, {"pair": "Mn–Mn", "distance_Å": 9.34, "neighbours": 3, "J_meV": 3.61}, {"pair": "Mn–Mn", "distance_Å": 9.77, "neighbours": 2, "J_meV": 0.53}, {"pair": "Mn–Mn", "distance_Å": 11.92, "neighbours": 6, "J_meV": 0.44}, {"pair": "Mn–Mn", "distance_Å": 11.92, "neighbours": 6, "J_meV": 0.11}]}, "ground_state": {"method": "r²SCAN+U+rVV10", "program": "dft", "energy_above_hull_meV_per_atom": 109, "magnetic_order": "ferromagnetic"}, "notes_on_the_results": {"notes": ["An oxide or a halide without a gap is often a false metal, whose couplings can be far from the real crystal's.", "In this calculation it is a metal.", "All of one atom's couplings add up to: Mn +57.8 meV. The model fades them out between 12 and 24 Å, and each sum is of the faded ones, though the chief couplings are given whole.", "In the model this order is stable against every small turn, so no spiral, canting or other order lies lower.", "The magnons are from linear spin-wave theory without anisotropy. The higher magnons would be broadened by the electrons' spin flips.", "The response is on a k-mesh of 288 points, with a smearing of 0.1 eV.", "A metal's distant couplings converge slowly. In our test on 142 metals of up to 16 atoms, by the force theorem, a k-mesh 1.5 times as fine, with the couplings faded out by 36 Å, changed the mean-field temperature by a median 1%. It changed those stiffnesses and magnon speeds that we would give as values by a median 3%, and one in ten by over 14%, and it reversed the order's stability against small turns in 9 of the metals.", "The remaining notes are on the crystal's structure and ground state.", "The crystal comes out as a metal with its U, which suits insulators: a U favours moments, and an order of charges or orbitals that would open a gap can be missed."]}, "run_times": {"this_property": ["r²SCAN single point (12 atoms, 48 k-points, spin-polarised, light settings): 40 s on 4 vCPUs (Intel Xeon).", "r²SCAN single point with exchange couplings (12 atoms, 288 k-points, spin-polarised): 8.1 min on 8 vCPUs (Intel Xeon).", "UppASD, classical Heisenberg Monte Carlo temperature scan with the model's ground state and spin waves (2 spins and 292 couplings per cell, supercells of some thousands of spins): 2.7 min on 2 vCPUs (AMD EPYC).", "Together these used 73 vCPU-minutes."]}}